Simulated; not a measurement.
{"formula": "KPdInCl6", "space_group": "P312", "property": "band gap", "method": {"name": "HSE06, without phonons or spin–orbit coupling", "program": "dft", "known_error": "In our one test on a magnet of a 4d or 5d metal HSE06's gap was about 2 eV wider than the measured one, and in 44 magnetic insulators of 3d metals it missed by 0.7 eV on average."}, "notes": ["Whether the gap is direct is judged in the zone of the magnetic cell, which is twice as large as the crystal's primitive cell and folds its bands.", "Excitations within a partly filled d shell can absorb light far below this gap.", "HSE06 with spin–orbit coupling isn't set up here for magnets.", "Spin–orbit coupling, which is left out, may change this gap.", "The remaining notes are on the crystal's structure and ground state.", "r²SCAN+rVV10 can choose the wrong magnetic order, or give one to a crystal that really has none."], "structure": {"cell": {"a": 6.514, "c": 6.756}, "sites": [["K", "1a", 0, 0, 0], ["Pd", "1d", "1/3", "2/3", 0.5], ["In", "1f", "2/3", "1/3", 0.5], ["Cl", "6l", 0.001, 0.3664, 0.713]], "relaxed_in": "r²SCAN+rVV10", "starting_structure": "a calculated one from the Alexandria database"}, "values": {"band_gap_eV": 2.74, "gap_type": "indirect", "least_direct_gap_eV": 2.78, "band_gap_with_spin_orbit_eV": null}, "ground_state": {"method": "r²SCAN+rVV10", "program": "dft", "energy_above_hull_meV_per_atom": 35, "band_gap_eV": 1.52, "magnetic_order": "antiferromagnetic"}, "run_times": {"this_property": ["HSE06 single point with band energies (18 atoms, 18 k-points, bands at 10 k-points, spin-polarised): 3.3 min on 16 vCPUs (Intel Xeon)."]}}